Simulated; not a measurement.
{"formula": "Nb2MnGa3", "space_group": "R-3m", "property": "magnetic ground state among collinear orders", "method": {"name": "r²SCAN", "program": "dft", "known_error": "On metals of V to Ni other than oxides and halides in our tests, it told rightly whether a magnet has a net moment or is an antiferromagnet in 82 of 96, made strong magnets' net moments 14% too large on average, and gave moments to 13 of 22 that have no magnetic order. Its competing phases and elements may have used any of our builds. Put on one zero, their energies agreed within 0.13 meV per atom in nine of ten, but about one magnetic run in fifty ended in another state."}, "notes": ["The moments are spins alone, and a site's is that within a sphere whose radius is about 0.4 of its atom's shortest bond.", "Plain r²SCAN's moments in the antiferromagnetic metals that we tested were about right where the measured ones are large, but 1 to 2 μB too high where those are about 2 μB or less. Plain r²SCAN also gives moments, small or large, to many metals that have no magnetic order."], "caution": "Some of these results are doubtful; see the notes after them.", "structure": {"cell": {"a": 5.094, "c": 12.193}, "sites": [["Nb", "6c", 0, 0, 0.3754], ["Mn", "3a", 0, 0, 0], ["Ga", "9d", 0.5, 0, 0.5]], "relaxed_in": "r²SCAN", "starting_structure": "a calculated one from the Alexandria database"}, "values": {"magnetic_order": "antiferromagnetic", "kind_of_order_is_decided_in_this_method": true, "net_moment_μB_per_formula_unit": 0.0, "site_moments_μB": {"Nb": [0.07, -0.07], "Mn": [3.18, -3.18]}, "list_of_orders": [{"order": "the ground state's order (spins opposed in 1/6 of the Mn–Mn pairs at 5.01 Å)", "energy_meV_per_magnetic_atom": -1.2}, {"order": "parallel spins", "energy_meV_per_magnetic_atom": 0}, {"order": "spins opposed in 2/3 of the Mn–Mn pairs at 5.01 Å", "energy_meV_per_magnetic_atom": 33}, {"order": "spins opposed in 1/3 of the Mn–Mn pairs at 5.01 Å", "energy_meV_per_magnetic_atom": 40}, {"order": "spins opposed in all of the Mn–Mn pairs at 5.01 Å", "energy_meV_per_magnetic_atom": 134}]}, "ground_state": {"method": "r²SCAN", "program": "dft", "energy_above_hull_meV_per_atom": 13}, "notes_on_the_results": {"notes": ["By their coarse meshes of k-points, the list's energies can be several meV off.", "Spins are opposed in 1/6 of the Mn–Mn pairs at 5.02 Å and in 1/3 at 5.09 Å. The spins form (101) layers 4.1 Å apart, two up and two down.", "This is the lowest state found from five collinear starts. The list's distances and energies, per Mn, are from rougher runs with fewer k-points, on the structure relaxed from parallel spins. With the two compared states relaxed and with the full k-points, this state lies 5.0 meV per Mn below parallel spins."]}}